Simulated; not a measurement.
{"formula": "K3PuBr7", "space_group": "Cm", "property": "effective masses", "method": {"name": "r²SCAN+rVV10 without spin–orbit coupling or phonons, as the bare bands' conductivity masses, averaged over each edge's carriers at 300 K", "program": "The DFT code and BoltzTraP2 26.3.1"}, "notes": ["A carrier's mass is the harmonic mean over directions.", "The distance to the next band is the least at one k-point, among the states within 0.1 eV of the edge.", "A density-of-states mass is that of one band with both spins which would hold as many carriers.", "The moments are held in their order, which a real crystal may have lost at 300 K. Another order, even of nearly the same energy, can halve or double a heavy mass.", "Values are capped at 50 mₑ. A heavier mass is only rough, and the interpolation's noise can make it far too light.", "In reality an actinide's 5f bands are much changed by spin–orbit coupling and by correlation, which are left out, so the figures for any edge that is made of them are only a rough guide.", "Coordinates of k are in the reciprocal axes of the conventional cell.", "The remaining notes are on the crystal's structure and ground state.", "A partly filled 5f shell has several states in r²SCAN, and a calculation can end in one that is up to 0.1 eV per atom above the lowest, with another gap and another ranking of the magnetic orders.", "r²SCAN puts the filled 5f levels of plutonium too high and the empty ones too low, so the real gap may be much wider than r²SCAN's, as it was by 1.5 to 2 eV in our tests of three dioxides.", "The ground state's two gaps alone don't show whether spin–orbit coupling has inverted the bands.", "r²SCAN+rVV10 can choose the wrong magnetic order, or give one to a crystal that really has none."], "caution": "Some of these results are doubtful; see the notes after them.", "structure": {"cell": {"a": 9.405, "b": 11.156, "c": 7.589, "beta": 103.33}, "sites": [["K", "2a", 0, 0, 0], ["K", "4b", -0.0081, 0.2718, 0.5324], ["Pu", "2a", 0.4916, 0, 0.0359], ["Br", "2a", 0.3264, 0, 0.2974], ["Br", "2a", 0.6501, 0, 0.7709], ["Br", "2a", 0.9797, 0, 0.5662], ["Br", "4b", 0.1709, 0.3246, 0.225], ["Br", "4b", 0.3136, 0.176, 0.8451]], "relaxed_in": "r²SCAN+rVV10", "starting_structure": "a calculated one from the Alexandria database"}, "values": {"electron_mass_mₑ": 20, "electron_masses_by_direction_mₑ": {"along [101]": 8.7, "at 11° from [10−1]": 37, "along b": "over 50"}, "electron_density_of_states_mass_mₑ": 7.4, "effective_density_of_conduction_states_at_300_K_per_cm3": 5.1e+20, "conduction_bottom_at": "zone-boundary point k = (0, 0, 0.5)", "distance_to_the_next_conduction_band_of_its_spin_eV": 0.2, "distance_to_the_conduction_bottom_of_the_other_spin_eV": 1.28, "hole_mass_mₑ": 3.9, "hole_masses_by_direction_mₑ": {"along [101]": 1.3, "at 13° from [10−1]": "over 50", "along b": "over 50"}, "hole_density_of_states_mass_mₑ": 4.8, "effective_density_of_valence_states_at_300_K_per_cm3": 2.6e+20, "valence_top_at": "Γ", "distance_to_the_next_valence_band_of_its_spin_eV": 0.37, "distance_to_the_valence_top_of_the_other_spin_eV": 0.09}, "ground_state": {"method": "r²SCAN+rVV10", "program": "dft", "energy_above_hull_meV_per_atom": 63, "magnetic_order": "ferromagnetic", "kind_of_order_is_decided_in_this_method": false}, "notes_on_the_results": {"notes": ["Electrons, whose edge lies at the zone-boundary point k = (0, 0, 0.5): 8.69 mₑ along [101], 37.1 at 11° from [10−1] and 160 along b, with a harmonic mean of 20.3. Their density-of-states mass, that of one band with both spins which would hold as many carriers as all their valleys do, is 7.44 mₑ. At the edge's own wavevector, the next band of its spin lies 0.35 eV higher. Among the states within 0.1 eV of the edge, that vertical distance falls to about 0.20 eV. The other spin's edge lies about 1.28 eV higher.", "Holes, whose edge lies at Γ: 1.34 mₑ along [101], 68 at 13° from [10−1] and 79 along b, with a harmonic mean of 3.86. Their density-of-states mass, that of one band with both spins which would hold as many carriers as all their valleys do, is 4.75 mₑ. At the edge's own wavevector, the next band of its spin lies 0.49 eV lower. Among the states within 0.1 eV of the edge, that vertical distance falls to about 0.37 eV. The other spin's edge lies about 0.09 eV lower.", "The gap of these bands, 0.34 eV, is well under HSE06's, 1.11, so their edges may be other states than the real ones, or have other shapes.", "The remaining notes are on the crystal's structure and ground state.", "The crystal's relaxation moved far from the starting structure.", "The ground state's moments on plutonium are the spins alone, without the orbital moments that spin–orbit coupling brings. The real moments on plutonium, and their order, may be quite different, or they may vanish.", "The magnetic order is undecided, since the lowest states are too close to rank with confidence. The spins lie 7.3 Å or more apart and hardly couple, so they would be paramagnetic at all but the lowest temperatures."], "on_the_method": {"known_error": "We have no test on magnets or on bands as narrow as its electrons' and holes', whose masses depend strongly on the functional, and whose real carriers often hop as small polarons."}}, "run_times": {"this_property": ["r²SCAN+rVV10 single point with band energies, 5 runs (11 atoms, 120 k-points, spin-polarised): from 95 s (bands at 81 k-points) to 3.0 min (bands at 320 k-points) on 16 vCPUs (Intel Xeon), summing to 11 min.", "BoltzTraP2, band interpolation and Boltzmann transport (11 atoms, 7 bands, 375 irreducible k-points): 4 s on 4 vCPUs (AMD EPYC).", "Together these used 2.8 vCPU-hours."]}}